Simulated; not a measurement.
{"material": "monolayer WSSe (S side down) on As(0001)", "family": "contacts to monolayer semiconductors", "design": {"channel": "S-down-WSSe", "contact": "As", "face": null}, "system": "monolayer WSSe (S side down) on As(0001)", "channel": "WSSe (S side down)", "contact": "As", "contact_structure": "arsenic type", "contact_face": "(0001)", "method": "One unstrained sheet on a slab of the contact, relaxed in r²SCAN+rVV10 by our DFT code, with 0.1 eV of Gaussian smearing, from a structure that the learned potential PET-MAD had chosen and relaxed. The free sheet's HSE06 band edges, with spin–orbit shifts from r²SCAN in VASP, are placed by the electrostatic potential at the sheet's innermost atoms. The values are the cells' weighted mean.", "check_against_measurements": {"summary": "Against published spectra of 18 monolayers on clean conductors (such as those of Bruix et al.), hole barriers were 0.20 eV off (root mean square, and 0.64 at worst), and the change from one channel to another 0.13 eV off, while three monolayer transistors' electron barriers (Xing et al. and Liu et al.) were 0.16 to 0.63 eV under the calculated ones. The change from one contact to another is much less sure: in those spectra it was 0.23 eV off, no better than predicting no change (0.20), and in devices, mostly of thicker flakes that were calculated as one sheet, it was 0.34 eV off against 0.42, a gain that rests on one laboratory's series, with only 5 of 14 large calculated changes measured at half their size or more. One more measured contact gave no result, as its relaxation didn't settle. A later comparison, with one spectrum each of MoSSe, WSSe, PtTe₂, phosphorene, arsenene and PbI₂ (such as that of Sakano et al.), was worse: their hole barriers were 0.38 eV off (0.73 for phosphorene), and a change of channel 0.41 eV, against 0.73 for predicting none. Beyond those, only the dichalcogenides of Mo and W, PtSe₂, InSe and GaSe were compared. The other properties, the metallic compounds and most of the other contacts weren't.", "properties": {"electron barrier": {"bar": "missed, with an error of 0.23 eV in a change of contact in spectra, against 0.20 for predicting no change, though it met the bar in devices and, over all the spectra, for a change of channel", "least_change_taken_as_resolved": "0.45 eV"}, "hole barrier": {"bar": "missed, with an error of 0.23 eV in a change of contact in spectra, against 0.20 for predicting no change, though it met the bar in devices and, over all the spectra, for a change of channel", "least_change_taken_as_resolved": "0.45 eV"}}, "failed": {"a barrier's change between two contacts, against spectra": "an error in a change of 0.23 eV, against a bar of 0.40 and 0.20 for predicting no change, though it beat that against devices"}}, "limits": "This is an ideal, clean and static contact to an undoped sheet, unlike a metal that is evaporated straight onto one. The free sheet's edges are moved rigidly, which leaves out the contact's screening of the gap and the mixing of their states. Barriers read from transistors can be far lower. Only pure Fe, Co and Ni have spin, and no charge density wave is looked for, though a contact's free top layer can relax into one. The sheet can shift one thin slab's work function by up to about 0.3 eV.", "notes": ["its edges are moved with the potential at its middle, so once carriers enter a band that lies on one side, the barriers can be off by about 0.3 eV"], "definitions": "The electron barrier is the sheet's conduction edge less the Fermi level, and the hole barrier the Fermi level less its valence edge. The spacing is between the two facing planes of atoms. The work of separation parts the two without letting either relax.", "free_sheet": {"structure": "Janus 2H", "lattice_A": [3.233, 3.233], "ionisation_energy_eV": 5.964, "electron_affinity_eV": 4.034}, "values": {"electron_barrier_eV": 0.352, "hole_barrier_eV": 1.578, "work_function_of_slab_underside_eV": 4.35, "vacuum_level_change_on_adding_sheet_eV": -0.665, "rigid_work_of_separation_J_per_m2": 0.268, "spacing_between_outer_planes_A": 3.371}, "cells": [{"contact_thickness": "6 planes", "contact_strains": [-0.0069, -0.0069], "area_A2": 36.21, "weight": 0.5, "values": {"electron_barrier_eV": 0.343, "hole_barrier_eV": 1.587, "work_function_of_slab_underside_eV": 4.338, "vacuum_level_change_on_adding_sheet_eV": -0.661, "rigid_work_of_separation_J_per_m2": 0.267, "spacing_between_outer_planes_A": 3.369}, "largest_force_eV_per_A": 0.021, "structure_from_learned_potential": {"cell_A": [[6.466, 0.0, 0.0], [-3.233, 5.6, 0.0], [0.0, 0.0, 30.433]], "symbols": ["W", "S", "Se", "W", "S", "Se", "W", "S", "Se", "W", "S", "Se", "As", "As", "As", "As", "As", "As", "As", "As", "As", "As", "As", "As", "As", "As", "As", "As", "As", "As"], "positions_A": [[5.396, 0.002, 21.735], [5.394, 1.866, 20.202], [5.393, 1.868, 23.432], [3.774, 2.797, 21.734], [3.782, 4.658, 20.211], [3.777, 4.665, 23.433], [8.625, 0.001, 21.736], [8.616, 1.868, 20.21], [8.623, 1.868, 23.433], [7.006, 2.804, 21.734], [7.016, 4.675, 20.21], [7.011, 4.67, 23.433], [-0.002, 0.002, 16.878], [3.242, 1.858, 16.876], [-0.004, 3.72, 16.879], [1.081, 1.863, 15.564], [4.312, 3.731, 15.565], [1.08, 5.592, 15.564], [2.155, 3.733, 12.672], [-1.078, 5.6, 12.672], [5.388, 1.867, 12.672], [3.233, 5.6, 11.361], [3.233, 1.867, 11.361], [0.0, 3.733, 11.361], [1.078, 1.867, 8.317], [4.311, 3.733, 8.317], [1.078, 5.6, 8.317], [2.155, 3.733, 7.0], [-1.078, 5.6, 7.0], [5.388, 1.867, 7.0]]}, "structure_after_dft": {"cell_A": [[6.466, 0.0, 0.0], [-3.233, 5.6, 0.0], [0.0, 0.0, 30.433]], "symbols": ["W", "S", "Se", "W", "S", "Se", "W", "S", "Se", "W", "S", "Se", "As", "As", "As", "As", "As", "As", "As", "As", "As", "As", "As", "As", "As", "As", "As", "As", "As", "As"], "positions_A": [[5.402, 0.007, 21.402], [5.396, 1.872, 19.866], [5.397, 1.872, 23.1], [3.779, 2.8, 21.402], [3.785, 4.663, 19.875], [3.782, 4.668, 23.1], [8.63, 0.005, 21.403], [8.619, 1.872, 19.875], [8.625, 1.872, 23.1], [7.009, 2.809, 21.402], [7.018, 4.68, 19.874], [7.016, 4.675, 23.1], [-0.004, 0.007, 16.503], [3.242, 1.868, 16.503], [-0.003, 3.727, 16.504], [1.082, 1.867, 15.2], [4.31, 3.737, 15.199], [1.076, 5.598, 15.199], [2.155, 3.733, 12.83], [-1.078, 5.6, 12.83], [5.388, 1.867, 12.83], [3.233, 5.6, 11.546], [3.233, 1.867, 11.546], [0.0, 3.733, 11.546], [1.078, 1.867, 9.187], [4.311, 3.733, 9.187], [1.078, 5.6, 9.187], [2.155, 3.733, 7.886], [-1.078, 5.6, 7.886], [5.388, 1.867, 7.886]]}}, {"contact_thickness": "8 planes", "contact_strains": [-0.0069, -0.0069], "area_A2": 36.21, "weight": 0.5, "values": {"electron_barrier_eV": 0.36, "hole_barrier_eV": 1.57, "work_function_of_slab_underside_eV": 4.363, "vacuum_level_change_on_adding_sheet_eV": -0.67, "rigid_work_of_separation_J_per_m2": 0.27, "spacing_between_outer_planes_A": 3.372}, "largest_force_eV_per_A": 0.005, "structure_from_learned_potential": {"cell_A": [[6.466, 0.0, 0.0], [-3.233, 5.6, 0.0], [0.0, 0.0, 34.735]], "symbols": ["W", "S", "Se", "W", "S", "Se", "W", "S", "Se", "W", "S", "Se", "As", "As", "As", "As", "As", "As", "As", "As", "As", "As", "As", "As", "As", "As", "As", "As", "As", "As", "As", "As", "As", "As", "As", "As"], "positions_A": [[2.161, 3.735, 26.038], [2.152, 5.602, 24.513], [2.158, 5.602, 27.736], [0.542, 6.538, 26.037], [0.552, 8.409, 24.513], [0.547, 8.404, 27.735], [5.398, 3.736, 26.037], [5.396, 5.6, 24.505], [5.394, 5.602, 27.735], [3.776, 6.53, 26.037], [3.784, 8.391, 24.513], [3.779, 8.399, 27.735], [0.009, -0.008, 21.175], [3.23, 1.855, 21.179], [-0.002, 3.735, 21.178], [1.08, 1.866, 19.865], [4.313, 3.727, 19.864], [1.081, 5.596, 19.864], [2.155, 3.733, 16.943], [-1.078, 5.6, 16.943], [5.388, 1.867, 16.943], [3.233, 5.6, 15.63], [3.233, 1.867, 15.63], [0.0, 3.733, 15.63], [1.078, 1.867, 12.722], [4.311, 3.733, 12.722], [1.078, 5.6, 12.722], [2.155, 3.733, 11.41], [-1.078, 5.6, 11.41], [5.388, 1.867, 11.41], [3.233, 5.6, 8.318], [3.233, 1.867, 8.318], [0.0, 3.733, 8.318], [1.078, 1.867, 7.0], [4.311, 3.733, 7.0], [1.078, 5.6, 7.0]]}, "structure_after_dft": {"cell_A": [[6.466, 0.0, 0.0], [-3.233, 5.6, 0.0], [0.0, 0.0, 34.735]], "symbols": ["W", "S", "Se", "W", "S", "Se", "W", "S", "Se", "W", "S", "Se", "As", "As", "As", "As", "As", "As", "As", "As", "As", "As", "As", "As", "As", "As", "As", "As", "As", "As", "As", "As", "As", "As", "As", "As"], "positions_A": [[2.167, 3.742, 25.517], [2.157, 5.609, 23.988], [2.163, 5.609, 27.215], [0.547, 6.546, 25.516], [0.556, 8.417, 23.988], [0.553, 8.412, 27.215], [5.405, 3.743, 25.515], [5.4, 5.609, 23.979], [5.4, 5.609, 27.214], [3.782, 6.537, 25.516], [3.789, 8.4, 23.988], [3.785, 8.405, 27.215], [0.008, -0.0, 20.613], [3.229, 1.86, 20.614], [-0.005, 3.739, 20.614], [1.076, 1.87, 19.309], [4.308, 3.73, 19.308], [1.08, 5.599, 19.309], [2.155, 3.733, 16.919], [-1.078, 5.6, 16.919], [5.388, 1.867, 16.919], [3.233, 5.6, 15.633], [3.233, 1.867, 15.633], [0.0, 3.733, 15.633], [1.078, 1.867, 13.174], [4.311, 3.733, 13.174], [1.078, 5.6, 13.174], [2.155, 3.733, 11.888], [-1.078, 5.6, 11.888], [5.388, 1.867, 11.888], [3.233, 5.6, 9.476], [3.233, 1.867, 9.476], [0.0, 3.733, 9.476], [1.078, 1.867, 8.174], [4.311, 3.733, 8.174], [1.078, 5.6, 8.174]]}}], "notes_on_the_results": {"notes": ["the sheet is polar, so its ionisation energy and affinity are those of the side that faces the contact; on the free sheet's far side the vacuum level differs from that side's by −0.71 eV, in r²SCAN"]}, "run_times": ["starting structure from the learned potential PET-MAD, 2 runs (30 to 36 atoms): 26 to 37 s each on 16 vCPUs (AMD EPYC).", "r²SCAN+rVV10 relaxation in our DFT code, 2 runs (30 to 36 atoms): 376 to 464 s each on 16 vCPUs (AMD EPYC, Intel Xeon).", "r²SCAN+rVV10 single point in our DFT code, 2 runs (30 to 36 atoms): 77 to 226 s each on 16 vCPUs (AMD EPYC, Intel Xeon).", "r²SCAN+rVV10 single points on the whole and its two parts in our DFT code, 2 runs (30 to 36 atoms): 59 to 70 s each on 16 vCPUs (AMD EPYC)."]}